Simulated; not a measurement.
{"formula": "Si2Se", "space_group": "Cmcm", "property": "doping limits", "method": {"name": "r²SCAN+rVV10 supercells of the charged native defects, at one k-point, corrected for their size, and set against HSE06's band edges", "program": "VASP 6.6.1, with our DFT code for the band edges and the permittivity, and pydefect 0.10.1 for the correction", "known_error": "Where two crystals' limits differed by 0.75 eV or more, the one with the lower value had reached the higher measured carrier density in 26 of 26 p-type pairs, mostly against three oxides, and 36 of 47 n-type ones, and in wide gaps the limits can be too hopeful by 0.7 eV or more."}, "notes": ["A limit is the Fermi level at which the first of these native defects costs nothing, and says nothing of whether a dopant dissolves or is shallow."], "caution": "The crystal's structure or ground state is in some doubt; see the notes after the results.", "structure": {"cell": {"a": 3.909, "b": 19.45, "c": 3.606}, "sites": [["Si", "4c", 0, 0.0371, 0.25], ["Si", "4c", 0, 0.6048, 0.25], ["Se", "4c", 0, 0.3201, 0.25]], "relaxed_in": "r²SCAN+rVV10", "starting_structure": "a calculated one from the Alexandria database"}, "values": {"host_band_gap_eV": 0.5, "p_type_limit_above_valence_band_eV": -0.97, "n_type_limit_below_conduction_band_eV": -1.05, "growth_for_these_limits": "the only one that competing phases leave"}, "ground_state": {"method": "r²SCAN+rVV10", "program": "our DFT code", "energy_above_hull_meV_per_atom": 53, "magnetic_order": "none"}, "notes_on_the_results": {"notes": ["The limits are from vacancies of Si and Se; interstitial Si and Se; the antisites Si on Se and Se on Si. Net charges are in brackets, with any spin. The elements' usual charges are no guide here, so each is taken with its electrons paired at growing charges of both signs, up to one that is too great for it, and beyond 4 only as far as its ions' full charges lead. Unpaired electrons are tried where one of those states has a level for them. A listed state needn't be the defect's stable one anywhere in the gap, and at a high charge may include carriers that the host traps beside it. A defect that rebuilds its bonds in a way that wasn't calculated may cost less, which would make a limit too hopeful. The supercell has 54 atoms, and its images lie 10.8 Å apart. There, at one mean-value k-point, away from Γ, VASP relaxed 109 defect structures with PBEsol, and then, with r²SCAN+rVV10, each defect's best at each charge that it held. A relaxation stops, often at its first step in the second functional, once it is predicted to gain under 4 meV more in the first or 8 meV in the second, and that gain is counted. One that runs out of steps may have up to 50 meV left. The size correction (after Kumagai and Oba) uses a static permittivity of 7.0 to 10.6 by axis, from our DFT code's perturbation theory with r²SCAN. That functional gives this crystal a direct gap of only 0.07 eV, so the permittivity is a rough one, from a coarse k-mesh that avoids the points of high symmetry.", "Aligned by the mean electrostatic potential, HSE06's valence-band top lies 0.28 eV below r²SCAN+rVV10's, and its conduction-band bottom 0.18 eV above r²SCAN+rVV10's, whose gap is 0.04 eV with the supercell's settings. Since its bands meet or nearly do, r²SCAN+rVV10's edges needn't be the same states as HSE06's, so whatever rests on them is rough. The chemical potentials are bounded by the crystal's competing phases, calculated in our DFT code with r²SCAN+rVV10 at 0 K. Any lower form of its own formula is ignored. These energies put the crystal 53 meV per atom above its competing phases of other formulas, so it is taken as level with them, which narrows the chemical potentials' range or fixes them. No growth is in equilibrium with so unstable a crystal. Its own atoms' chemical potentials are on average 0.05 eV higher than those that are used, and one element's may be many times that, which could shift a limit either way.", "p-type limit: −0.97 eV, counted from the valence-band top into the gap, and so inside the band. Only with the Fermi level there would Se on Si (2+) cost nothing. This is with chemical potentials, counted from the elements at 0 K, of 0.00 eV for Si and −0.76 eV for Se, in equilibrium with elemental Si and solid SiSe₂ (structure by analogy). The limit depends on how stable solid SiSe₂ really is, for which only a predicted structure was used.", "In that growth, with the Fermi level at the valence-band top, the formation energies, in the order in which the donors would pin it, are 1.94 eV for Se on Si (2+), 3.10 eV for interstitial Si (2+), 7.74 eV for interstitial Si (4+), 3.93 eV for the Si vacancy (2+), 5.90 eV for interstitial Si (3+, spin 1/2), 8.07 eV for interstitial Se (4+), 4.04 eV for interstitial Se (2+), 6.15 eV for interstitial Se (3+, spin 1/2), 2.42 eV for Si on Se (+, spin 1/2), 2.72 eV for the Si vacancy (+, spin 1/2), 3.31 eV for interstitial Se (+, spin 1/2) and 3.38 eV for interstitial Si (+, spin 1/2). Where a defect costs more at a greater charge, by these energies it never takes that charge with the Fermi level in the gap. Se on Si (2+) has 4 Si at 2.41 to 2.58 Å, where Si had 4 Si at 2.31 to 2.36 Å.", "n-type limit: −1.05 eV, counted from the conduction-band bottom into the gap, and so inside the band. Only with the Fermi level there would the Se vacancy (2−) cost nothing. This is in the same growth. The limit depends on how stable solid SiSe₂ really is, for which only a predicted structure was used.", "In that growth, with the Fermi level at the conduction-band bottom, the formation energies, in the order in which the acceptors would pin it, are 2.10 eV for the Se vacancy (2−), 4.44 eV for the Si vacancy (4−), 3.40 eV for the Si vacancy (3−, spin 1/2), 2.58 eV for the Si vacancy (2−), 2.92 eV for Se on Si (2−), 3.12 eV for Si on Se (2−), 7.04 eV for Se on Si (4−), 1.76 eV for the Se vacancy (−, spin 1/2), 1.90 eV for Si on Se (−, spin 1/2), 4.07 eV for interstitial Si (2−), 4.24 eV for interstitial Se (2−), 2.64 eV for Se on Si (−, spin 1/2), 2.71 eV for the Si vacancy (−, spin 1/2), 3.47 eV for interstitial Se (−, spin 1/2) and 3.64 eV for interstitial Si (−, spin 1/2). Where a defect costs more at a greater charge, by these energies it never takes that charge with the Fermi level in the gap. Around the Se vacancy (2−), its 2 nearest Si (at first 2.32 Å away) move about 0.35 Å inwards.", "The Si vacancy (4+), the Si vacancy (3+), the Se vacancy (2+), the Se vacancy (+), Si on Se (2+), Se on Si (4+) and Se on Si (3+) are left out, since each doesn't hold that charge here, and takes electrons from the valence band or from distant atoms. The Se vacancy (4−), the Se vacancy (3−), interstitial Si (4−), interstitial Si (3−), interstitial Se (4−), interstitial Se (3−), Si on Se (4−), Si on Se (3−) and Se on Si (3−) are left out, since each doesn't hold that charge here, and gives electrons to the conduction band or to distant atoms. Whether a defect holds a charge was tested only in PBEsol or r²SCAN, so a state that is left out might be held with the Fermi level between r²SCAN's band edge and HSE06's. Both limits lie beyond r²SCAN's own band edges, so such a state could pin the Fermi level sooner. A hole or an electron in a wide orbital that is made of a band's own states is taken to move with that band's edge from r²SCAN to HSE06. The formation energies above include that change, which is 1.11 eV for interstitial Si (4+), 0.18 eV for interstitial Si (+, spin 1/2), 0.83 eV for interstitial Si (3+, spin 1/2), 0.56 eV for interstitial Se (4+), 0.28 eV for interstitial Se (3+, spin 1/2), 0.28 eV for Si on Se (+, spin 1/2), 0.37 eV for the Si vacancy (4−), 0.18 eV for the Si vacancy (3−, spin 1/2), 0.37 eV for interstitial Se (2−), 0.37 eV for Si on Se (2−) and 0.37 eV for Se on Si (4−). Far inside a band, a charge state that wasn't calculated can form first. So may one that the defect doesn't hold at the band's edge. Such a limit can therefore be too hopeful, by up to about 1 eV.", "The remaining notes are on the crystal's structure and ground state.", "The ground state's bands, in r²SCAN+rVV10, touch or overlap only slightly, and that functional can close a real gap."]}, "run_times": {"this_property": ["Our DFT code, r²SCAN single point, 2 runs (6 atoms): 5 s (80 k-points) and 9 s (640 k-points) on 4 vCPUs (AMD EPYC).", "Our DFT code, r²SCAN single point with band energies (6 atoms, 320 k-points, bands at 288 k-points): 5 s on 16 vCPUs (AMD EPYC).", "Our DFT code, r²SCAN single point with band energies (6 atoms, 320 k-points, bands at 4 k-points): 6 s on 4 vCPUs (AMD EPYC).", "Our DFT code, HSE06 single point with band energies, 2 runs (6 atoms, 100 k-points): 16 s (bands at 1 k-point) and 37 s (bands at 4 k-points) on 16 vCPUs (AMD EPYC).", "Our DFT code, r²SCAN single point with band energies (6 atoms, 160 k-points, bands at 4 k-points): 11 s on 4 vCPUs (Intel Xeon Platinum 8124M).", "Our DFT code, r²SCAN DFPT permittivity and Born charges with their ground state (6 atoms, 60 k-points): 2.5 min on 4 vCPUs (Intel Xeon 6975P-C).", "Our DFT code, r²SCAN DFPT Γ-point phonons with their ground state (6 atoms, 60 k-points): 5.3 min on 4 vCPUs (Intel Xeon Platinum 8488C).", "pydefect, finite-size charge corrections, 136 runs: 2 to 4 s each on 4 vCPUs, summing to 6.0 min.", "Its runs, timed or not, include those on the perfect crystal, and any on an element, but not those behind its hull of competing phases."]}}